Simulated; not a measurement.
{"formula": "MgZr2Au", "space_group": "P4mm", "property": "Mössbauer parameters", "of": {"nucleus": "197Au"}, "method": {"name": "r²SCAN", "program": "dft", "known_error": "Those of linear gold(I) were 11 to 38% too small, and those of square-planar gold(III) up to 1.9 mm/s off, most of all where the measured one is near zero."}, "notes": ["Spin–orbit coupling is left out, which can move the gradients at and beside Au. In our tests it moved some heavy elements' by next to nothing, and Bi's in Bi₂Se₃ by over half.", "The line was fitted to shifts from −1.47 to +2.45 mm/s, so one outside that range may be further off."], "structure": {"cell": {"a": 3.226, "c": 8.117}, "sites": [["Mg", "1a", 0, 0, 0], ["Zr", "1a", 0, 0, 0.4377], ["Zr", "1b", 0.5, 0.5, 0.7034], ["Au", "1b", 0.5, 0.5, 0.203]], "relaxed_in": "r²SCAN", "starting_structure": "a calculated one from the Alexandria database"}, "values": {"sites": {"Au": {"isomer_shift_mm_per_s": null, "quadrupole_splitting_mm_per_s": -0.78, "Vzz_1e21_V_per_m2": -7.37, "asymmetry": 0, "Vzz_axis": "along c"}}}, "ground_state": {"method": "r²SCAN", "program": "dft", "energy_above_hull_meV_per_atom": 56, "magnetic_order": "none"}, "notes_on_the_results": {"notes": ["The parameters are for atoms at rest. Velocities are for the γ ray of 77.3 keV. The splitting has the sign of eQVzz, for the ground level's tabulated quadrupole moment Q of +547 mb (Stone, IAEA, INDC(NDS)-0833, 2021).", "At Au the isomer shift comes out as +5.07 mm/s.", "By Löwdin's projections in the DFT code, Au's d orbitals hold 9.70 electrons, and dxy + dx²−y² − (dxz + dyz)/2 − dz² is 0.00, with z along the axis of Vzz. These counts move charge from anions to cations, so they compare only between sites with like neighbours, and to about 0.03 electron. A positive imbalance makes Vzz more positive, but uneven p orbitals, which aren't counted, often outweigh it.", "The isomer shift is against a source in Pt, from the density at the nucleus by a straight line that is fitted to the measured shifts of 12 sites. It misses those by nearly a fifth of their range, so the shift isn't given as a value."]}, "run_times": {"this_property": ["r²SCAN single point with electric field gradients (4 atoms, 12,168 k-points): 80 s on 4 vCPUs (Intel Xeon).", "r²SCAN single point with electric field gradients on a coarser k-mesh as a check (4 atoms, 4,536 k-points): 93 s on 4 vCPUs (Intel Xeon).", "r²SCAN single point (4 atoms, 2,560 k-points): 23 s on 4 vCPUs (AMD EPYC).", "Together these used 13 vCPU-minutes."]}}